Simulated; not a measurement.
{"material": "amorphous Sc₀.₇Si₀.₃O₁.₆₅ on InGaAs₂", "family": "amorphous insulators on silicon, germanium and other cubic channels", "design": {"channel": "InGaAs2", "host": "Sc", "guest": "Si", "share": 0.3, "nitrogen": 0}, "what": "one cell of amorphous Sc₀.₇Si₀.₃O₁.₆₅", "formula": "Sc28O66Si12", "method": "Quenched from the melt with the learned potential PET-MAD, which also gave the vibrations, and relaxed with its cell in r²SCAN (our DFT code). The gap with vibrations is from one snapshot, so its difference from the gap at rest is noisy. A gap is at Γ. It passes over one filled level for every 20 anions, and up to as many empty ones that are spread over fewer than ten atoms. The number of empty levels that are passed over is 2 in r²SCAN, 1 in HSE06, and in dielectric-dependent PBE0 1 at rest and 0 in the snapshot. So those four gaps may not all end on the same level. With no empty level passed over in each, and the same filled ones, the gaps would be 4.41, 5.70, 6.87 and 6.88 eV. Our DFT code is version 0.2.0, and VASP is version 6.6.1, in our patched build r10. PET-MAD gives forces in two ways, as the gradient of its energy and by a quicker direct prediction, which needn't agree with it. This cell was quenched with the gradient, and the glasses in the method's own check against measurements with the direct forces. The optical permittivity is from r²SCAN in VASP.", "check_against_measurements": {"summary": "This method failed its check, against internal photoemission from one group on 12 channels and photoemission from seven groups on silicon. Between channels, a change in the insulator's conduction edge over the channel's valence edge was 0.68 eV off (root mean square), where 0.5 was allowed and predicting no change gives 0.70. A change of insulator was 0.69 eV off for electrons, against 0.64, and 0.87 for holes, against 0.92. Without silica, both were about twice as far off as predicting no change. Against internal photoemission, the conduction edges of insulators other than silica lay 0.5 eV too low on silicon, on average, and 0.5 eV too high on germanium. Barriers for holes were 0.7 eV too high on average, and Al₂O₃'s and HfO₂'s on silicon 0.9 to 2.3 eV too high. Nine of the alloy channels weren't compared, SiGe among them. The channel's gap, which the barrier for electrons subtracts, is unchecked, as are the density, the permittivity and the bonds.", "properties": {}}, "caveats": ["By our own rule, a cell is partly crystallised if its cations' strongest Bragg peak is over half a perfect crystal's. Glassy ones have 0.15 to 0.4 of it, and some lie between.", "The hybrid's gaps of these glasses can miss those of real films by about 2 eV either way. Silica's is 9.9 eV against a measured 8.9 (Afanas'ev and Stesmans, 2000)."], "quench_ps": 14.1, "partly_crystallised": false, "density_g_cm3": 3.296, "optical_permittivity_zz": 3.465, "gap_ev": {"r2scan": 4.742, "hse06": 6.026, "dielectric_dependent_pbe0": 7.195, "dielectric_dependent_pbe0_with_vibrations": 6.878}, "cations": {"Sc": {"anions_around": 5.964, "median_bond_angstrom": 2.116}, "Si": {"anions_around": 4.083, "median_bond_angstrom": 1.631}}, "largest_force_left_ev_angstrom": 0.052, "structure_from_learned_potential": {"lattice_angstrom": [[11.035, 0.0, 0.0], [0.0, 11.035, 0.0], [0.0, 0.0, 11.035]], "sites_fractional": [["O", 0.1881, 0.4728, 0.8626], ["O", 0.7734, 0.4061, 0.1132], ["O", 0.51, 0.9214, 0.5592], ["O", 0.5442, 0.2696, 0.754], ["O", 0.013, 0.9914, 0.0804], ["O", 0.2614, 0.866, 0.4832], ["Si", 0.6025, 0.8682, 0.8189], ["Si", 0.1241, 0.5269, 0.9844], ["Sc", 0.1081, 0.7587, 0.3909], ["O", 0.4441, 0.5215, 0.1578], ["Sc", 0.669, 0.399, 0.445], ["O", 0.8252, 0.174, 0.8222], ["O", 0.596, 0.8306, 0.3157], ["Si", 0.9492, 0.6478, 0.6418], ["Si", 0.4404, 0.3503, 0.8249], ["O", 0.2956, 0.6256, 0.631], ["Sc", 0.2563, 0.5778, 0.2517], ["Si", 0.4504, 0.0798, 0.2132], ["O", 0.6341, 0.658, 0.1148], ["O", 0.2663, 0.3902, 0.2921], ["Sc", 0.9638, 0.0552, 0.2505], ["Sc", 0.227, 0.2265, 0.6249], ["Sc", 0.111, 0.2859, 0.3202], ["O", 0.8977, 0.1991, 0.1348], ["O", 0.1424, 0.1204, 0.2467], ["O", 0.6657, 0.5659, 0.8842], ["Sc", 0.3397, 0.8839, 0.9348], ["O", 0.9382, 0.9872, 0.8294], ["O", 0.7978, 0.325, 0.5551], ["O", 0.7562, 0.2796, 0.3205], ["Sc", 0.8166, 0.5248, 0.9952], ["O", 0.3104, 0.2692, 0.8089], ["O", 0.2263, 0.8415, 0.7762], ["O", 0.7303, 0.8151, 0.5365], ["Si", 0.6789, 0.9384, 0.2637], ["O", 0.4329, 0.4894, 0.7784], ["Sc", 0.0577, 0.7953, 0.0761], ["O", 0.8278, 0.4386, 0.7968], ["O", 0.8533, 0.7068, 0.033], ["Sc", 0.7274, 0.2966, 0.7165], ["O", 0.722, 0.5439, 0.3488], ["O", 0.2247, 0.0575, 0.9017], ["O", 0.6482, 0.4946, 0.6445], ["Si", 0.8443, 0.32, 0.2077], ["Sc", 0.2105, 0.0459, 0.0962], ["Sc", 0.3304, 0.9346, 0.6504], ["Sc", 0.5012, 0.5735, 0.9864], ["O", 0.3255, 0.3914, 0.5668], ["O", 0.9603, 0.3984, 0.2672], ["O", 0.7214, 0.1225, 0.6355], ["Si", 0.2164, 0.2041, 0.9045], ["O", 0.2313, 0.2125, 0.4449], ["Sc", 0.4518, 0.5358, 0.5961], ["Sc", 0.54, 0.1219, 0.6093], ["O", 0.1162, 0.6715, 0.956], ["O", 0.7506, 0.8843, 0.1461], ["O", 0.5942, 0.0521, 0.2286], ["O", 0.4985, 0.4706, 0.415], ["O", 0.7911, 0.9971, 0.3474], ["O", 0.7131, 0.9525, 0.779], ["O", 0.1465, 0.5775, 0.4096], ["O", 0.8266, 0.6605, 0.7245], ["Sc", 0.0592, 0.9279, 0.7079], ["Sc", 0.5524, 0.6159, 0.2893], ["O", 0.9277, 0.5513, 0.5359], ["O", 0.4717, 0.9366, 0.8122], ["O", 0.2072, 0.491, 0.0964], ["O", 0.6352, 0.8168, 0.9512], ["Si", 0.8204, 0.0449, 0.7343], ["O", 0.9992, 0.7817, 0.5985], ["Sc", 0.4225, 0.8415, 0.3921], ["Si", 0.731, 0.5506, 0.7521], ["O", 0.9261, 0.7348, 0.3642], ["Si", 0.7205, 0.7662, 0.0616], ["O", 0.9762, 0.1768, 0.3931], ["O", 0.2382, 0.2378, 0.0444], ["O", 0.9891, 0.4687, 0.9774], ["O", 0.5167, 0.6958, 0.5034], ["Sc", 0.0227, 0.4051, 0.7905], ["O", 0.0914, 0.3486, 0.6366], ["O", 0.124, 0.7116, 0.2181], ["Sc", 0.9462, 0.122, 0.9581], ["O", 0.5893, 0.7566, 0.7205], ["Sc", 0.8788, 0.8752, 0.4716], ["O", 0.3834, 0.7007, 0.9258], ["O", 0.38, 0.6989, 0.3009], ["O", 0.3986, 0.0285, 0.0855], ["O", 0.0613, 0.5872, 0.7165], ["O", 0.4316, 0.2253, 0.2317], ["Sc", 0.3567, 0.359, 0.1242], ["Sc", 0.1724, 0.5045, 0.5706], ["Sc", 0.8166, 0.1709, 0.4681], ["Sc", 0.8995, 0.56, 0.3615], ["O", 0.0453, 0.9356, 0.3721], ["Sc", 0.2511, 0.6488, 0.8039], ["O", 0.1584, 0.0403, 0.6144], ["O", 0.3708, 0.0097, 0.3203], ["O", 0.074, 0.2343, 0.8707], ["O", 0.2184, 0.8709, 0.0642], ["O", 0.9035, 0.0097, 0.61], ["Si", 0.5947, 0.7962, 0.5766], ["Sc", 0.1957, 0.0334, 0.4178], ["O", 0.3694, 0.1074, 0.6317], ["Sc", 0.3951, 0.3137, 0.4077], ["O", 0.5545, 0.2398, 0.48], ["O", 0.4622, 0.374, 0.9689]]}, "structure_after_r2scan": {"lattice_angstrom": [[10.886, -0.046, -0.161], [-0.046, 10.945, -0.026], [-0.161, -0.026, 11.215]], "sites_fractional": [["O", 0.191, 0.4674, 0.867], ["O", 0.7668, 0.4041, 0.1058], ["O", 0.5134, 0.9227, 0.5634], ["O", 0.5461, 0.2702, 0.7529], ["O", 0.0097, 0.99, 0.077], ["O", 0.2629, 0.8641, 0.4826], ["Si", 0.6031, 0.8788, 0.8199], ["Si", 0.1283, 0.5243, 0.9848], ["Sc", 0.1102, 0.7575, 0.3879], ["O", 0.4531, 0.5192, 0.1567], ["Sc", 0.6636, 0.396, 0.4296], ["O", 0.8301, 0.1871, 0.8132], ["O", 0.5973, 0.8237, 0.317], ["Si", 0.9528, 0.6509, 0.649], ["Si", 0.4421, 0.348, 0.8245], ["O", 0.2907, 0.6234, 0.6293], ["Sc", 0.2514, 0.5726, 0.2544], ["Si", 0.4508, 0.077, 0.2168], ["O", 0.6321, 0.6682, 0.1087], ["O", 0.2662, 0.3852, 0.287], ["Sc", 0.9595, 0.0483, 0.2466], ["Sc", 0.2261, 0.2249, 0.6236], ["Sc", 0.1079, 0.2831, 0.3119], ["O", 0.8939, 0.1973, 0.1331], ["O", 0.1414, 0.1153, 0.2445], ["O", 0.6687, 0.5742, 0.8864], ["Sc", 0.3363, 0.8799, 0.936], ["O", 0.9268, 0.9887, 0.8325], ["O", 0.7976, 0.3371, 0.5409], ["O", 0.7493, 0.2769, 0.3105], ["Sc", 0.8205, 0.5236, 0.9946], ["O", 0.3114, 0.2615, 0.8085], ["O", 0.2257, 0.8374, 0.7765], ["O", 0.7339, 0.8149, 0.5415], ["Si", 0.6808, 0.9335, 0.269], ["O", 0.4298, 0.4873, 0.7772], ["Sc", 0.0548, 0.7907, 0.0738], ["O", 0.8279, 0.4439, 0.7975], ["O", 0.858, 0.7085, 0.0365], ["Sc", 0.7272, 0.3093, 0.7015], ["O", 0.7226, 0.5441, 0.343], ["O", 0.2192, 0.0514, 0.8999], ["O", 0.6457, 0.4984, 0.6512], ["Si", 0.8382, 0.319, 0.202], ["Sc", 0.2077, 0.0441, 0.0949], ["Sc", 0.3276, 0.9323, 0.6511], ["Sc", 0.5029, 0.5709, 0.9861], ["O", 0.3214, 0.3901, 0.5648], ["O", 0.9555, 0.3985, 0.2641], ["O", 0.7306, 0.1352, 0.624], ["Si", 0.2167, 0.1997, 0.9037], ["O", 0.2227, 0.2135, 0.4446], ["Sc", 0.4493, 0.5337, 0.5955], ["Sc", 0.5441, 0.1185, 0.6123], ["O", 0.1173, 0.6689, 0.9559], ["O", 0.7582, 0.8841, 0.1558], ["O", 0.5959, 0.0473, 0.2317], ["O", 0.4935, 0.4716, 0.4136], ["O", 0.7917, 0.9951, 0.3549], ["O", 0.6954, 0.9785, 0.7673], ["O", 0.1364, 0.5693, 0.4052], ["O", 0.83, 0.6658, 0.728], ["Sc", 0.0596, 0.9331, 0.7198], ["Sc", 0.5548, 0.6182, 0.2825], ["O", 0.9355, 0.5539, 0.5424], ["O", 0.4659, 0.9359, 0.815], ["O", 0.2145, 0.4904, 0.0956], ["O", 0.6535, 0.8369, 0.9494], ["Si", 0.8204, 0.0556, 0.7303], ["O", 0.0034, 0.7852, 0.6083], ["Sc", 0.4244, 0.8379, 0.3971], ["Si", 0.7308, 0.5583, 0.7567], ["O", 0.9263, 0.7335, 0.3734], ["Si", 0.7259, 0.7725, 0.0614], ["O", 0.9737, 0.1757, 0.3843], ["O", 0.2427, 0.2338, 0.0416], ["O", 0.9917, 0.4633, 0.9798], ["O", 0.5146, 0.6972, 0.5128], ["Sc", 0.0222, 0.4007, 0.7935], ["O", 0.089, 0.3456, 0.6425], ["O", 0.1187, 0.7081, 0.2179], ["Sc", 0.9392, 0.1245, 0.9579], ["O", 0.5963, 0.7624, 0.7265], ["Sc", 0.8841, 0.8769, 0.4799], ["O", 0.3857, 0.6984, 0.9264], ["O", 0.3778, 0.6945, 0.3053], ["O", 0.3976, 0.0267, 0.0895], ["O", 0.0646, 0.5856, 0.7236], ["O", 0.4339, 0.2234, 0.236], ["Sc", 0.3632, 0.3565, 0.1245], ["Sc", 0.1619, 0.5025, 0.5697], ["Sc", 0.8161, 0.1757, 0.4602], ["Sc", 0.9045, 0.5575, 0.3685], ["O", 0.0455, 0.9346, 0.3719], ["Sc", 0.2514, 0.6428, 0.8011], ["O", 0.159, 0.0364, 0.6181], ["O", 0.3727, 0.0069, 0.3222], ["O", 0.0725, 0.2316, 0.8727], ["O", 0.2174, 0.8679, 0.064], ["O", 0.9076, 0.0125, 0.6158], ["Si", 0.5984, 0.7974, 0.5839], ["Sc", 0.1985, 0.0325, 0.4163], ["O", 0.3699, 0.1063, 0.6209], ["Sc", 0.3908, 0.3113, 0.41], ["O", 0.5539, 0.2389, 0.4827], ["O", 0.4646, 0.3722, 0.9671]]}, "run_times": ["r²SCAN and HSE06 on the channel's crystal in our DFT code (8 atoms): 279 s on 16 vCPUs (AMD EPYC).", "melt and quench of the insulator on the channel with PET-MAD, 10 runs (251 atoms): 614 to 1,369 s each on 16 vCPUs (AMD EPYC, Intel Xeon).", "r²SCAN relaxation of the stack in our DFT code, 10 runs (251 atoms): 253 to 1,105 s each on 16 vCPUs (AMD EPYC, Intel Xeon).", "melt, quench and vibrations of the glass with PET-MAD, on its energy's gradient, 6 runs (106 atoms): 4,862 to 5,026 s each on 4 vCPUs (AMD EPYC).", "r²SCAN relaxation of the glass in our DFT code, 6 runs (106 atoms): 108 to 220 s each on 16 vCPUs (AMD EPYC, Intel Xeon).", "levels of the glass in our DFT code, once with HSE06 and twice with dielectric-dependent PBE0, 6 runs (106 atoms): 182 to 493 s each on 16 vCPUs (AMD EPYC, Intel Xeon)."]}